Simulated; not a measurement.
{"formula": "Sr3CaY3Te8", "space_group": "R-3m", "property": "electric field gradients and quadrupole couplings", "method": {"name": "r²SCAN+rVV10", "program": "dft", "known_error": "In our tests on 74 crystals, 83 quadrupole couplings of various elements lay typically 10% from the measured ones, and within 25% four times in five, though small ones can be far off."}, "notes": ["The gradients are for atoms at rest. Vzz is the tensor's principal value of largest size. A coupling is the size of eQVzz/h, for the isotope's tabulated quadrupole moment Q (Stone, IAEA, INDC(NDS)-0833, 2021). A site's number counts its element's sites in the structure's order.", "Spin–orbit coupling is left out, which can move the gradients at and beside Te. In our tests it moved some heavy elements' by next to nothing, and Bi's in Bi₂Se₃ by over half."], "caution": "Some of these results are doubtful; see the notes after them.", "values": {"sites": {"Sr": {"Vzz_1e21_V_per_m2": 1.46, "asymmetry": 0.25, "isotope": "87Sr", "quadrupole_coupling_size_MHz": 10.8, "highest_NQR_line_MHz": 1.79}, "Ca": {"Vzz_1e21_V_per_m2": 0.07, "asymmetry": 0.0, "Vzz_axis": "along c", "isotope": "43Ca", "quadrupole_coupling_size_MHz": 0.071, "highest_NQR_line_MHz": 0.015}, "Y": {"Vzz_1e21_V_per_m2": 2.47, "asymmetry": 0.32}, "Te1": {"Vzz_1e21_V_per_m2": 0.33, "asymmetry": 0.0}, "Te2": {"Vzz_1e21_V_per_m2": -8.75, "asymmetry": 0.02}}}, "structure": {"cell": {"a": 8.902, "c": 22.539}, "sites": [["Sr", "9d", 0.5, 0, 0.5], ["Ca", "3a", 0, 0, 0], ["Y", "9e", 0.5, 0, 0], ["Te", "6c", 0, 0, 0.2561], ["Te", "18h", 0.1614, 0.8386, 0.5885]], "relaxed_in": "r²SCAN+rVV10", "starting_structure": "a calculated one from the Alexandria database"}, "ground_state": {"method": "r²SCAN+rVV10", "program": "dft", "energy_above_hull_meV_per_atom": 41, "magnetic_order": "none"}, "notes_on_the_results": {"notes": ["At Sr, Y, Te1 and Te2, a coarser mesh of k-points may change the gradient by up to a quarter, or by 0.04 × 10²¹ V/m² where it is small.", "The remaining notes are on the crystal's structure and ground state.", "The ground state's Fermi level lies about 0.5 eV above a gap of about 1.1 eV, with 1 electron between them for every 15 atoms."]}, "run_times": {"this_property": ["r²SCAN+rVV10 single point with electric field gradients, 2 runs (15 atoms): 18 s (7×7×7 k-mesh) and 19 s (6×6×6 k-mesh) on 16 vCPUs (AMD EPYC)."]}}